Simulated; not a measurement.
{"formula": "Zr4SnC2P", "space_group": "P-6m2", "property": "Bader charges", "method": {"name": "r²SCAN, with Bader's analysis of the density", "program": "our DFT code", "known_error": "In our tests on over 100 crystals, our DFT code's and VASP's mean charges of an element differed by 0.01 e in the median, and by about 0.3 e at most, in perchlorates, where our DFT code's match a calculation with all the electrons."}, "notes": ["Sites are numbered by element in the order of the structure's list, and are given only where an element's atoms differ by 0.05 e or more.", "A Bader charge is not an oxidation state: in a salt it's usually smaller, and in an alloy it also counts how the atoms share the space.", "Our own script averages the atoms' charges, and gives any maximum of the density on a bond between two like atoms of a non-metal or metalloid to those atoms.", "Electrons between the atoms, as in an electride, count as an atom's unless the density has a maximum there.", "The values leave out spin–orbit coupling."], "structure": {"cell": {"a": 3.424, "c": 13.387}, "sites": [["Zr", "2g", 0, 0, 0.3672], ["Zr", "2h", "1/3", "2/3", 0.1793], ["Sn", "1a", 0, 0, 0], ["C", "2i", "2/3", "1/3", 0.2702], ["P", "1d", "1/3", "2/3", 0.5]], "relaxed_in": "r²SCAN", "starting_structure": "a calculated one from the Open Quantum Materials Database"}, "values": {"mean_charges_e": {"Zr": 1.73, "Sn": -1.0, "C": -2.18, "P": -1.58}, "charges_of_unlike_sites_e": {"Zr1": 1.84, "Zr2": 1.63}, "mean_basin_volumes_Å3": {"Zr": 13.4, "Sn": 29.6, "C": 15.4, "P": 21.9}}, "ground_state": {"method": "r²SCAN", "program": "our DFT code", "energy_above_hull_meV_per_atom": 33, "magnetic_order": "none"}, "run_times": {"this_property": ["Our DFT code, r²SCAN single point with Bader charges (8 atoms, 900 k-points): 20 s on 4 vCPUs (AMD EPYC)."]}}